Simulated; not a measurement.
{"series": "Loss of C2H4 from MBr3(C2H4) as a neutral molecule, in the gas", "what_changes": "the central atom, M", "about": "These values are gathered from the members' own records, and the series may have further members that aren't given here. A pair of members is compared in the methods that have both. The methods disagree on it if two put it in opposite orders, each by more than any stated margin, and it's otherwise too close to tell if one is within that margin. Signs are counted likewise. A percentage is null where the mean size is within the margin. Agreement between methods doesn't show that they're right.", "quantities": [{"quantity": "the reaction's enthalpy at 298 K, in kJ/mol", "methods_and_checks": ["Single points, in Gaussian bases, on PBE0-D3(BJ) structures, with shared vibrational and spin–orbit terms. CCSD(T) is in a triple-zeta basis, with MP2's correction to quadruple zeta. A member may never have been made. The check that follows covers only the members that are marked as within it. On 25 measured binding enthalpies of neutral ligands (mostly CO on transition metals, and amines and ethers on group 13), ωB97M-V is off by a mean of 13 kJ/mol (12%), and misses the marks that were set beforehand."], "members": [{"member": "BBr3(C2H4)", "note": "It's within the check. In the lowest form found, C2H4 is only loosely held, over 1.3 times the sum of the covalent radii from the centre.", "ωB97M-V": 6.6, "PBE0-D3(BJ)": 6.9, "r²SCAN-D4": 5.5, "ωB97M(2)": 5.5, "CCSD(T)": 7.2}, {"member": "AlBr3(C2H4)", "note": "It's within the check.", "ωB97M-V": 51.7, "PBE0-D3(BJ)": 55.2, "r²SCAN-D4": 50.8, "ωB97M(2)": 48.6, "CCSD(T)": 46.5}, {"member": "GaBr3(C2H4)", "note": "It's within the check. In the lowest form found, C2H4 is only loosely held, over 1.3 times the sum of the covalent radii from the centre.", "ωB97M-V": 38.2, "PBE0-D3(BJ)": 40.4, "r²SCAN-D4": 38.2, "ωB97M(2)": 37.5, "CCSD(T)": 36.1}, {"member": "InBr3(C2H4)", "note": "It's within the check.", "ωB97M-V": 48.7, "PBE0-D3(BJ)": 48.2, "r²SCAN-D4": 48.1, "ωB97M(2)": 48.5, "CCSD(T)": 47.1}], "agreement": {"margin": 4.0, "all methods": {"on_each_member's_sign": {"agree": 4, "disagree": 0}, "on_each_pair's_order": {"agree": 5, "disagree": 0, "too_close_to_tell": 1}}, "PBE0-D3(BJ) against ωB97M-V": {"on_each_member's_sign": {"agree": 4, "disagree": 0}, "on_each_pair's_order": {"agree": 5, "disagree": 0, "too_close_to_tell": 1}, "mean_difference": 1.37, "mean_absolute_difference_as_percent_of_the_mean_size": 4.5, "mean_absolute_difference_in_changes_between_members_as_percent_of_their_mean_size": 9.5}, "r²SCAN-D4 against ωB97M-V": {"on_each_member's_sign": {"agree": 4, "disagree": 0}, "on_each_pair's_order": {"agree": 5, "disagree": 0, "too_close_to_tell": 1}, "mean_difference": -0.65, "mean_absolute_difference_as_percent_of_the_mean_size": 1.8, "mean_absolute_difference_in_changes_between_members_as_percent_of_their_mean_size": 2.5}, "ωB97M(2) against ωB97M-V": {"on_each_member's_sign": {"agree": 4, "disagree": 0}, "on_each_pair's_order": {"agree": 5, "disagree": 0, "too_close_to_tell": 1}, "mean_difference": -1.28, "mean_absolute_difference_as_percent_of_the_mean_size": 3.5, "mean_absolute_difference_in_changes_between_members_as_percent_of_their_mean_size": 6.2}, "CCSD(T) against ωB97M-V": {"on_each_member's_sign": {"agree": 4, "disagree": 0}, "on_each_pair's_order": {"agree": 5, "disagree": 0, "too_close_to_tell": 1}, "mean_difference": -2.08, "mean_absolute_difference_as_percent_of_the_mean_size": 6.5, "mean_absolute_difference_in_changes_between_members_as_percent_of_their_mean_size": 12.3}}}]}